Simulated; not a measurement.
{"formula": "CdS", "space_group": "P6_3mc", "property": "the cohesive energy", "method": {"name": "diffusion Monte Carlo on cohesion, starting from the crystal as relaxed in r²SCAN+rVV10", "program": "QMCPACK 4.4.0; Quantum ESPRESSO 7.5", "as_run": ["QMCPACK calculated the energy by diffusion Monte Carlo, with the nodes of LDA's orbitals, for the structure that r²SCAN+rVV10 relaxed, and moved no atom."], "by_quantity": ["cohesive energy: diffusion Monte Carlo"], "in_general": "Fixed-node diffusion Monte Carlo on LDA's orbitals with ccECP pseudopotentials, extrapolated from two supercells and two time steps, without vibrations or spin–orbit coupling. In our tests this set-up missed twelve simple crystals' measurements without zero-point energy (Goldzak et al., 2022) by 0.05 eV per atom on average and 0.12 at most. r²SCAN's average was 0.06. This set-up missed some compounds of Ti or later groups' metals by up to 0.8. Quantum ESPRESSO gives the crystal's orbitals and size corrections, and QMCPACK its energy. The free atoms are QMCPACK's on PySCF's orbitals, or PySCF's alone for H, Li, Be, Na and Mg. Our own scripts extrapolate the energies.", "caveats": ["The error is that of the walks' statistics and of the extrapolation from two supercells to an endless crystal, with an allowance for the fixed nodes and the pseudopotentials. That allowance, 0.06 eV per atom, mostly cancels between two forms of one formula. But a run scatters by about 0.02, or about its statistical error where that is larger, and such scatter doesn't cancel."]}, "notes": ["QMCPACK calculated the energy by diffusion Monte Carlo, with the nodes of LDA's orbitals, for the structure that r²SCAN+rVV10 relaxed, and moved no atom.", "The error is that of the walks' statistics and of the extrapolation from two supercells to an endless crystal, with an allowance for the fixed nodes and the pseudopotentials. That allowance, 0.06 eV per atom, mostly cancels between two forms of one formula. But a run scatters by about 0.02, or about its statistical error where that is larger, and such scatter doesn't cancel. The statistical error is a chosen aim, which longer walks would lower."], "structure": {"cell": {"a": 4.146, "c": 6.731}, "sites": [["Cd", "2b", "1/3", "2/3", 0], ["S", "2b", "1/3", "2/3", 0.3773]], "relaxed_in": "r²SCAN+rVV10", "starting_structure": "a measured one from the Crystallography Open Database"}, "values": {"cohesive_energy_by_diffusion_Monte_Carlo_in_eV_per_atom": 2.74, "correction_by_diffusion_Monte_Carlo_to_the_cohesive_energy_in_eV_per_atom": -0.25}, "notes_on_the_results": {"notes": ["Cohesive energy by diffusion Monte Carlo: 2.74 ± 0.08 eV per atom, from free atoms with the same pseudopotentials, without zero-point motion.", "r²SCAN+rVV10 itself gives 2.99 eV per atom, so the correction by diffusion Monte Carlo is −0.25 ± 0.08.", "The walks were in supercells of 4 and 20 atoms at a time step of 0.025 Ha⁻¹, and in the smaller at 0.05 too. Their cohesive energies were first corrected in LDA, by −0.323 and −0.035 eV per atom for their k-points, and by −1.624 and −0.325 for their size, after Kwee, Zhang and Krakauer (2008). The extrapolation to an endless crystal then changes the larger's by +0.033, and that to no time step by −0.039. The walks' statistics alone give an error of 0.038."], "on_the_method": {"uncertainty_of_the_calculation": {"cohesive energy": "0.08 eV per atom"}}}, "run_times": {"this_calculation": ["Quantum ESPRESSO, LDA ground states without and with the KZK finite-size correction (4 atoms, 144 k-points, 480 Ry cutoff): 2.5 min on 16 vCPUs (Intel Xeon)."]}}